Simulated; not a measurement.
{"formula": "K2AgBi", "space_group": "Cmcm", "property": "electronic permittivity and Born charges", "method": {"name": "HSE06 perturbation theory, with the ions held, on the structure from r²SCAN+rVV10", "program": "dft", "known_error": "In our tests of HSE06 on 19 crystals without moments, the electronic permittivity was typically 2% from the measured one, and at worst 35% too low."}, "notes": ["The indices and the reflectance, at normal incidence, hold well below the gap and above the vibrations, and the polarisability is by Clausius and Mossotti's relation. A single permittivity is a mean over directions, and the single index and the reflectance follow from the mean electronic permittivity. The principal indices are listed lowest first, and the birefringence is their spread.", "Tensors have x along a and y in the plane of a and b, and a Born tensor is that of the atom at its site's listed position, with a row for each direction of the field.", "The structure's stability wasn't tested in HSE06.", "The values leave out spin–orbit coupling.", "The remaining notes are on the crystal's structure and ground state.", "The gap in r²SCAN+rVV10 is typically 20 to 30% too narrow, by our tests.", "With spin–orbit coupling a gap in r²SCAN+rVV10 is usually too narrow, so it needn't be nearer the real one than the gap without."], "caution": "Some of these results are doubtful; see the notes after them.", "structure": {"cell": {"a": 10.543, "b": 8.387, "c": 6.286}, "sites": [["K", "8g", 0.1732, 0.3486, 0.25], ["Ag", "4a", 0, 0, 0], ["Bi", "4c", 0, 0.7271, 0.25]], "relaxed_in": "r²SCAN+rVV10", "starting_structure": "a measured one from the Crystallography Open Database"}, "values": {"electronic_permittivity": 7.34, "refractive_index": 2.71, "principal_refractive_indices": [2.339, 2.864, 2.89], "birefringence": 0.551, "reflectance_below_the_gap": 0.212, "electronic_polarisability_Å3_per_formula_unit": 22.5, "electronic_permittivity_tensor": [[5.47, 0, 0], [0, 8.35, 0], [0, 0, 8.2]], "born_charges_e": [{"site": "K", "mean": 1.07, "tensor": [[1.12, 0.01, 0], [0.2, 1.11, 0], [0, 0, 0.98]]}, {"site": "Ag", "mean": 0.15, "tensor": [[-0.6, 0, 0], [0, 0.66, -0.67], [0, -1.27, 0.41]]}, {"site": "Bi", "mean": -2.29, "tensor": [[-1.63, 0, 0], [0, -2.87, 0], [0, 0, -2.36]]}]}, "ground_state": {"method": "r²SCAN+rVV10", "program": "dft", "energy_above_hull_meV_per_atom": 0, "magnetic_order": "none"}, "notes_on_the_results": {"notes": ["Where the gap without exact exchange is narrow or closed, as it is here, HSE06's electronic permittivity can be far off.", "The remaining notes are on the crystal's structure and ground state.", "The crystal's relaxation began in space group C222_1 with 8 atoms in the primitive cell, and ended within 0.03 Å of the higher symmetry of space group Cmcm."]}, "run_times": {"this_property": ["HSE06 single point (8 atoms, 36 k-points): 14 s on 16 vCPUs (AMD EPYC).", "HSE06 DFPT permittivity and Born charges with their ground state (8 atoms, 36 k-points, further k-points of its own for the field's response): 12 min on 32 vCPUs (AMD EPYC).", "Together these used 6.7 vCPU-hours."]}}